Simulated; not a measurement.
{"formula": "YBi3S6", "space_group": "P2_1/m", "property": "electronic permittivity and Born charges", "method": {"name": "HSE06 perturbation theory, with the ions held, on the structure from r²SCAN+rVV10", "program": "dft", "known_error": "In our tests of HSE06 on 19 crystals without moments, the electronic permittivity was typically 2% from the measured one, and at worst 35% too low."}, "notes": ["Those differ slightly, which adds to the error of any difference between the runs, and can by itself fail a check.", "The indices and the reflectance, at normal incidence, hold well below the gap and above the vibrations, and the polarisability is by Clausius and Mossotti's relation. A single permittivity is a mean over directions, and the single index and the reflectance follow from the mean electronic permittivity. The principal indices are listed lowest first, and the birefringence is their spread.", "Tensors have x along a and y in the plane of a and b, and a Born tensor is that of the atom at its site's listed position, with a row for each direction of the field. An element's sites are numbered in the structure's order.", "The structure's stability wasn't tested in HSE06.", "The values leave out spin–orbit coupling.", "The remaining notes are on the crystal's structure and ground state.", "Without spin–orbit coupling, the gap in r²SCAN+rVV10 of a compound of Pb, Bi or Po can be far wider than the real one, as it is in PbTe and Bi₂Te₃.", "With spin–orbit coupling a gap in r²SCAN+rVV10 is usually too narrow, so it needn't be nearer the real one than the gap without."], "caution": "Some of these results are doubtful; see the notes after them.", "values": {"electronic_permittivity": 9.22, "refractive_index": 3.04, "principal_refractive_indices": [2.925, 3.087, 3.096], "birefringence": 0.171, "reflectance_below_the_gap": 0.255, "electronic_polarisability_Å3_per_formula_unit": 43.8, "electronic_permittivity_tensor": [[9.33, 0, 0.39], [0, 9.58, 0], [0.39, 0, 8.75]], "born_charges_e": [{"site": "Y", "mean": 4.21, "tensor": [[4.48, 0, -0.53], [0, 4.33, 0], [-0.28, 0, 3.82]]}, {"site": "Bi1", "mean": 4.64, "tensor": [[5.53, 0, 1.56], [0, 5.34, 0], [2.16, 0, 3.05]]}, {"site": "Bi2", "mean": 4.34, "tensor": [[3.13, 0, 0.21], [0, 5.16, 0], [0.05, 0, 4.74]]}, {"site": "Bi3", "mean": 4.9, "tensor": [[4.6, 0, 0.86], [0, 5.34, 0], [0.58, 0, 4.77]]}, {"site": "S1", "mean": -2.99, "tensor": [[-3.68, 0, 0.13], [0, -3.07, 0], [-0.77, 0, -2.22]]}, {"site": "S2", "mean": -2.57, "tensor": [[-2.96, 0, -0.39], [0, -3.37, 0], [-0.43, 0, -1.38]]}, {"site": "S3", "mean": -3.18, "tensor": [[-2.6, 0, -0.61], [0, -3.55, 0], [-0.53, 0, -3.38]]}, {"site": "S4", "mean": -3.09, "tensor": [[-3.65, 0, -0.29], [0, -3.02, 0], [0.03, 0, -2.61]]}, {"site": "S5", "mean": -2.97, "tensor": [[-2.36, 0, -0.05], [0, -3.14, 0], [0.09, 0, -3.42]]}, {"site": "S6", "mean": -3.29, "tensor": [[-2.5, 0, -0.88], [0, -4.03, 0], [-0.9, 0, -3.35]]}]}, "structure": {"cell": {"a": 11.54, "b": 3.937, "c": 11.412, "beta": 104.89}, "sites": [["Y", "2e", 0.1848, 0.25, 0.0367], ["Bi", "2e", 0.334, 0.25, 0.4236], ["Bi", "2e", 0.589, 0.25, 0.1548], ["Bi", "2e", 0.9865, 0.25, 0.6936], ["S", "2e", 0.1174, 0.25, 0.4669], ["S", "2e", 0.254, 0.25, 0.8075], ["S", "2e", 0.5951, 0.25, 0.4167], ["S", "2e", 0.6198, 0.25, 0.9331], ["S", "2e", 0.7897, 0.25, 0.7707], ["S", "2e", 0.9598, 0.25, 0.1046]], "relaxed_in": "r²SCAN+rVV10", "starting_structure": "a calculated one from the Alexandria database"}, "ground_state": {"method": "r²SCAN+rVV10", "program": "dft", "energy_above_hull_meV_per_atom": 19, "magnetic_order": "none"}, "notes_on_the_results": {"notes": ["The field's first k-mesh was too coarse, so HSE06's response is from a finer one.", "Where the gap without exact exchange is narrow or closed, as it is here, HSE06's electronic permittivity can be far off. In our test on PbS, as HSE06 relaxed it, it was 24% too low."]}, "run_times": {"this_property": ["HSE06 single point (20 atoms, 15 k-points): 29 s on 16 vCPUs (Intel Xeon).", "HSE06 DFPT permittivity and Born charges with their ground state (20 atoms, 15 k-points): 14 min on 32 vCPUs (AMD EPYC).", "r²SCAN DFPT permittivity and Born charges with their ground state (20 atoms, 15 k-points): 2.8 min on 16 vCPUs (Intel Xeon).", "r²SCAN DFPT permittivity and Born charges with their ground state (20 atoms, 36 k-points, further k-points of its own for the field's response): 2.2 min on 4 vCPUs (Intel Xeon 6975P-C).", "HSE06 DFPT permittivity and Born charges with their ground state (20 atoms, 36 k-points, further k-points of its own for the field's response): 2.1 min on 32 vCPUs (AMD EPYC).", "Together these used 9.6 vCPU-hours."]}}